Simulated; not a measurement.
{"formula": "K3Na2NpO6", "space_group": "C2/m", "property": "refractive index and optical absorption", "method": {"name": "r²SCAN by independent particles, moved to HSE06's gap, without excitons, local fields, phonons or spin–orbit coupling", "program": "dft", "known_error": "In our tests on 54 crystals with direct gaps over 1.2 eV, it missed the refractive index measured below the gap by 3% on average, while Abbe numbers were about a quarter too high, and absorption near the edge was often only half the measured."}, "notes": ["The onsets share the error of HSE06's gap. In our three tests on gaps that end in an empty f level, HSE06 without spin–orbit coupling lay 0 to 1.1 eV above the measured optical gap.", "Coordinates of k are in the reciprocal axes of the conventional cell.", "The remaining notes are on the crystal's structure and ground state.", "Where empty 5f levels set the gap, that in r²SCAN can be far narrower than a hybrid functional's, and we haven't tested it against measurement.", "With spin–orbit coupling a gap in r²SCAN is usually too narrow, so it needn't be nearer the real one than the gap without."], "caution": "Some of these results are doubtful; see the notes after them.", "structure": {"cell": {"a": 5.976, "b": 10.301, "c": 6.331, "beta": 107.89}, "sites": [["K", "2a", 0, 0, 0], ["K", "4g", 0, 0.3199, 0], ["Na", "4h", 0, 0.166, 0.5], ["Np", "2d", 0, 0.5, 0.5], ["O", "4i", 0.2892, 0, 0.697], ["O", "8j", 0.2045, 0.3599, 0.6921]], "relaxed_in": "r²SCAN", "starting_structure": "a calculated one from the Alexandria database"}, "values": {"refractive_index_at_long_wavelengths": 1.83, "electronic_permittivity": 3.36, "refractive_index_at_589_nm": 1.88, "birefringence_at_long_wavelengths": 0.008, "birefringence_at_589_nm": 0.007, "abbe_number": 22, "onset_of_direct_absorption_at_1_per_μm_eV": 3.39, "onset_above_band_gap_eV": 0.09, "onset_of_direct_absorption_at_10_per_μm_eV": 4.42, "direct_absorption_at_589_nm_per_μm": 0, "efficiency_of_an_ideal_solar_cell_0.5_μm_thick_by_direct_absorption_percent": 1.0}, "ground_state": {"method": "r²SCAN", "program": "dft", "energy_above_hull_meV_per_atom": 8, "magnetic_order": "none"}, "notes_on_the_results": {"notes": ["Every transition is moved up by 1.75 eV, which makes the least direct gap 3.32 eV, as in HSE06. That is also its band gap, to within 0.02 eV.", "The transition across r²SCAN's least direct gap, at the zone-boundary point k = (0, 1, 0), is forbidden or nearly so: its Kane energy 2|p|²/m is under 0.01 eV. No transition at that point up to 3.0 eV higher has a mean Kane energy of 1 eV.", "Some polarisation reaches 1 per μm at 3.38 eV, but from 3.80 to 4.32 eV none does, and only at 4.35 eV do they all. The first polarisation lies at 3° from a and the last nearly perpendicular to the ab plane, 89° apart. In between, the strongest absorption falls back to 0.00 per μm, at 4.12 eV.", "Up to 10 eV, the mean ε₂, smoothed by 0.1 eV, has peaks of 7.0 at 4.7 eV, 1.7 at 6.2 eV, 7.9 at 7.4 eV and 7.9 at 8.5 eV.", "The shift exceeds the gap that it corrects, so the strength of the absorption near the edge is uncertain. With an empty 5f shell, the real absorption can begin far under HSE06's gap. UO₃'s begins about 1 eV under it (Wei et al., Chem. Sci. 16, 6744, 2025), and uranyl salts absorb from 2.5 eV (Skrodzki et al., Sci. Rep. 8, 11629, 2018), though our HSE06 gives UO₂F₂ a gap of 5.0 eV. If p, d or f levels of Np form a band edge, spin–orbit coupling mixes them, which can brighten a weak or forbidden transition, though not one that parity forbids, and can shrink the spread between polarisations. r²SCAN misplaces the f levels of Np, so the transitions from or to them are unreliable.", "Spin–orbit coupling, which is left out, narrows the least direct gap by 0.39 eV, and may move the onsets by as much. A solar cell's efficiency could be far from this one.", "A weaker band lies below the main absorption, and the onset at 1 per μm may be either's."]}, "run_times": {"this_property": ["HSE06 single point with band energies (12 atoms, 63 k-points, bands at 7 k-points): 73 s on 16 vCPUs (AMD EPYC).", "r²SCAN single point with independent-particle optics, 2 runs (12 atoms, 100 k-points): 24 s (1 k-point for the optics, 31 empty bands) and 5.5 min (51 empty bands, k·p interpolation between the k-points) on 4 vCPUs (Intel Xeon).", "Together these used 43 vCPU-minutes."]}}